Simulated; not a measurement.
{"formula": "Rb2MnF6", "space_group": "Fm-3m", "property": "Raman spectrum", "method": {"name": "harmonic modes at Γ, from force constants by displacements in r²SCAN+U, and Raman tensors by perturbation theory in PBEsol, with Placzek's formula for a powder's areas at 532 nm and 300 K, off resonance", "program": "The DFT code, with our own scripts for the modes, their symmetries and their areas", "known_error": "In our tests on 11 magnets with a gap, ten of them with a U, half of 62 measured Raman lines were met within 1.2%, and nine in ten within 3.8%."}, "notes": ["Strongest means of largest area. Widths aren't calculated, and a narrow line may stand taller.", "At third order the DFT code takes a magnet only in a GGA without a U, whose gap is usually far too narrow, and the response may then be several times too large. So the lines' areas, the permittivity and any longitudinal frequency are unsettled, and nothing that rests on them counts as a value.", "Only a few kinds of bond are examined in naming a mode's motion, so it may also stretch others.", "Scattering by magnons is left out.", "The remaining notes are on the crystal's structure and ground state.", "In our tests on five chlorides and bromides, the gap in r²SCAN with a U was up to 1.5 eV too narrow. We have tested no fluoride, whose gap may be several eV too narrow.", "r²SCAN+U can choose the wrong magnetic order, or give one to a crystal that really has none."], "caution": "Some of these results are doubtful; see the notes after them.", "values": {"lines_allowed_by_symmetry": 4, "strongest_line_cm-1": null, "strongest_line_percent_of_area": null, "strongest_line_efficiency_1e-9_per_cm_per_sr": null, "total_efficiency_1e-9_per_cm_per_sr": null, "lines": [{"frequency_cm-1": 83, "symmetry": "T2g", "area_percent_of_strongest": null, "kinetic_energy_and_motion": "Rb 100%"}, {"frequency_cm-1": 297, "symmetry": "T2g", "area_percent_of_strongest": null, "kinetic_energy_and_motion": "F 100%; bends MnF₆ groups"}, {"frequency_cm-1": 503, "symmetry": "Eg", "area_percent_of_strongest": null, "kinetic_energy_and_motion": "F 100%; stretches Mn–F antisymmetrically"}, {"frequency_cm-1": 591, "symmetry": "A1g", "area_percent_of_strongest": null, "kinetic_energy_and_motion": "F 100%; stretches Mn–F symmetrically"}], "optical_modes_by_where_symmetry_allows_them": {"Raman": "A1g + Eg + 2T2g", "infrared": "3T1u", "neither Raman nor infrared": "T1g + T2u"}, "mean_electronic_permittivity_in_PBEsol": null}, "structure": {"cell": {"a": 8.472}, "sites": [["Rb", "8c", 0.25, 0.25, 0.25], ["Mn", "4a", 0, 0, 0], ["F", "24e", 0.214, 0, 0]], "relaxed_in": "r²SCAN+U (U = 1.7 eV on Mn)", "starting_structure": "a measured one from the Crystallography Open Database"}, "ground_state": {"method": "r²SCAN+U", "program": "dft", "energy_above_hull_meV_per_atom": 0, "magnetic_order": "ferromagnetic", "kind_of_order_is_decided_in_this_method": false}, "notes_on_the_results": {"notes": ["By the unsettled areas, the line of largest area, at 297 cm⁻¹ and of symmetry T2g, has an efficiency of 66.8 × 10⁻⁹ per cm and steradian, and 38% of the area of all the lines. Together, they have 177 × 10⁻⁹ per cm and steradian.", "The line at 591 cm⁻¹ is 88% as strong as the strongest, so a small error could make them change places.", "With a least direct gap of only 2.72 eV in PBEsol, the Raman strengths are rough, and in our test a gap of 1.2 eV gave ZnO the wrong strongest line. They grow fast as a gap narrows, so any error in the gap shows in them, and a laser of 2.33 eV that is near the real gap, or above it, gives other strengths, by resonance.", "A separate calculation of its harmonic spectrum, by frozen waves, found no imaginary mode at its own wavevectors.", "The remaining notes are on the crystal's structure and ground state.", "The magnetic order is undecided, since the lowest states are too close to rank with confidence.", "The gap depends on the order: in r²SCAN+U and on the same k-points, another state, with opposed spins and no net moment, has a gap that is 0.06 eV wider."]}, "run_times": {"this_property": ["r²SCAN+U finite-difference Γ-point phonons with their ground state (9 atoms, 4×4×4 k-mesh, spin-polarised): 18 s on 16 vCPUs (AMD EPYC).", "PBEsol single point, 3 runs (9 atoms, spin-polarised): from 3 s (4×4×4 k-mesh) to 5 s (7×7×7 k-mesh) on 4 vCPUs, summing to 13 s.", "PBEsol DFPT Raman tensors and χ⁽²⁾ with their ground state (9 atoms, 4×4×4 k-mesh, spin-polarised): 2.1 min on 16 vCPUs (AMD EPYC).", "PBEsol single point with band energies, 3 runs (9 atoms, 7×7×7 k-mesh, spin-polarised): from 5 s (bands at 11 k-points) to 22 s (bands at 33 k-points) on 4 vCPUs, summing to 35 s.", "Together these used 42 vCPU-minutes."]}}